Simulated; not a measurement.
{"formula": "Cu2ZnGeTe4", "space_group": "I-4", "property": "Seebeck coefficient against doping and temperature", "of": {"carriers": "electrons"}, "method": {"name": "Boltzmann equation at a constant relaxation time, on r²SCAN's bands with spin–orbit coupling and without rVV10", "program": "The DFT code and BoltzTraP2 26.3.1", "known_error": "In our tests on six undoped semimetals at 300 K, it had the wrong sign in four, and missed the measured coefficients by 9 to 177 μV/K. Our only test on a doped crystal whose bands overlap by over 0.1 eV in r²SCAN was Cu₃SbSe₄, which is really a semiconductor, and there it missed measured coefficients by up to 340 μV/K."}, "notes": ["BoltzTraP2 interpolated the bands from 319 k-points that symmetry leaves distinct, and misses further points near the edges by about 1 meV.", "Each mass is that of one parabolic band with as many electrons and the same conductivity or Seebeck coefficient. Those are of the electrons alone, and count the undoped crystal's own among them.", "The values without an axis are for grains of all orientations side by side.", "While one sign of carrier conducts, the coefficient depends on how the relaxation time changes with energy, and not on its length. The second set of values has scattering in proportion to the density of states, which in doped crystals missed measurements by more, nearly always falling short, and sometimes had the wrong sign. Among undoped semimetals it had the measured sign in CoSi, NbP, NbAs and TaAs, but on r²SCAN's bands not in Fe₂VAl.", "Doping only moves the Fermi level in the static crystal's bands, which is crude at 10²¹ per cm³. Phonon drag and polarons are left out, and whether the crystal can be so doped or so heated isn't calculated.", "The remaining notes are on the crystal's structure and ground state.", "r²SCAN+rVV10 puts Cu's and Ag's filled d levels too high, so such a compound's gap is typically 0.6 to 1.1 eV too narrow, and can close."], "caution": "Some of these results are doubtful; see the notes after them.", "values": {"net_doping_per_cm3": [1e+18, 1e+19, 1e+20, 1e+21], "seebeck_coefficient_microvolt_per_K": {"300 K": [-16, -31, -59, -35], "600 K": [-16, -28, -87, -62], "900 K": [-6, -14, -75, -82]}, "seebeck_coefficient_with_scattering_by_density_of_states_microvolt_per_K": {"300 K": [-41, -48, -22, 24], "600 K": [-35, -38, -35, 38], "900 K": [-23, -24, -28, 33]}, "seebeck_coefficient_by_axis_microvolt_per_K": {"a": {"300 K": [-20, -35, -61, -38], "600 K": [-25, -37, -95, -69], "900 K": [-22, -30, -90, -90]}, "c": {"300 K": [-8, -22, -52, -20], "600 K": [5, -7, -66, -33], "900 K": [30, 23, -34, -44]}}, "conductivity_over_relaxation_time_1e18_per_ohm_m_s": {"300 K": [3.7, 3.8, 8.8, 40], "600 K": [6.0, 6.1, 9.1, 38], "900 K": [9.1, 9.1, 11, 35]}, "conductivity_over_relaxation_time_by_axis_1e18_per_ohm_m_s": {"a": {"300 K": [3.8, 3.9, 9.3, 50], "600 K": [6.2, 6.3, 9.8, 47], "900 K": [9.6, 9.7, 12, 44]}, "c": {"300 K": [3.5, 3.6, 7.6, 21], "600 K": [5.6, 5.6, 7.7, 20], "900 K": [8.1, 8.1, 8.6, 19]}}, "undoped_seebeck_coefficient_microvolt_per_K": {"300 K": -14, "600 K": -15, "900 K": -5}, "undoped_seebeck_coefficient_with_scattering_by_density_of_states_microvolt_per_K": {"300 K": -40, "600 K": -35, "900 K": -23}, "undoped_seebeck_coefficient_by_axis_microvolt_per_K": {"a": {"300 K": -18, "600 K": -24, "900 K": -21}, "c": {"300 K": -6, "600 K": 6, "900 K": 31}}, "undoped_conductivity_over_relaxation_time_1e18_per_ohm_m_s": {"300 K": 3.7, "600 K": 6.0, "900 K": 9.1}, "undoped_conductivity_over_relaxation_time_by_axis_1e18_per_ohm_m_s": {"a": {"300 K": 3.7, "600 K": 6.2, "900 K": 9.6}, "c": {"300 K": 3.5, "600 K": 5.6, "900 K": 8.1}}, "undoped_carriers_of_each_sign_per_cm3": {"300 K": 2.1e+19, "600 K": 4e+19, "900 K": 7.3e+19}, "fermi_level_above_the_conduction_band_bottom_eV": {"300 K": [0.06, 0.07, 0.17, 0.45], "600 K": [0.06, 0.07, 0.15, 0.43], "900 K": [0.07, 0.07, 0.13, 0.4]}, "conductivity_mass_in_electron_masses": {"300 K": [0.27, 0.28, 0.33, 0.7], "600 K": [0.32, 0.32, 0.36, 0.74], "900 K": [0.4, 0.41, 0.44, 0.8]}, "seebeck_mass_in_electron_masses": {"300 K": [0.4, 0.4, 0.45, 1.2], "600 K": [0.45, 0.45, 0.49, 1.1], "900 K": [0.54, 0.54, 0.58, 0.98]}, "highest_power_factor_over_relaxation_time_1e10_W_per_m_K2_s": {"300 K": 5.0, "600 K": 15, "900 K": 24}, "doping_at_that_power_factor_per_cm3": {"300 K": 1e+21, "600 K": 1e+21, "900 K": 9e+20}, "seebeck_coefficient_at_that_power_factor_microvolt_per_K": {"300 K": -35, "600 K": -62, "900 K": -84}, "with_a_coefficient_of_at_least_100_microvolt_per_K": {"highest_power_factor_over_relaxation_time_1e10_W_per_m_K2_s": {"900 K": 20}, "doping_at_that_power_factor_per_cm3": {"900 K": 4e+20}, "seebeck_coefficient_at_that_power_factor_microvolt_per_K": {"900 K": -100}}, "overlap_of_these_bands_eV": 0.1}, "structure": {"cell": {"a": 5.992, "c": 11.922}, "sites": [["Cu", "2a", 0, 0, 0], ["Cu", "2c", 0, 0.5, 0.25], ["Zn", "2b", 0, 0, 0.5], ["Ge", "2d", 0, 0.5, 0.75], ["Te", "8g", 0.239, 0.2491, 0.1236]], "relaxed_in": "r²SCAN+rVV10", "starting_structure": "a calculated one from the Materials Project"}, "ground_state": {"method": "r²SCAN+rVV10", "program": "dft", "energy_above_hull_meV_per_atom": 11, "magnetic_order": "none"}, "notes_on_the_results": {"notes": ["The undoped crystal's own electrons and holes change the coefficient by 10 μV/K or more up to 10¹⁹ per cm³ at 300 K, up to 10²⁰ at 600 K and up to 10²⁰ at 900 K, and the second set's often at heavier doping and lower temperature too. Those values hang on the overlap, and on giving electrons and holes the same relaxation time. r²SCAN can close a real gap. HSE06 gives these bands a gap of 0.37 eV.", "The bands have an overlap of 0.10 eV, against a gap of 0.05 eV without spin–orbit coupling. A narrow gap or an overlap can change much with the method, and these results with it.", "Within 0.3 eV of their bottom, the conduction bands have minima at the zone-boundary point k = (0.5, 0.5, 0) (2 valleys) and at Γ (one valley, 0.14 eV higher). Here k is in the reciprocal axes of the conventional cell. Valleys with a barrier of under 15 meV between them count as one.", "If the real crystal has a gap, even HSE06 may leave it too narrow or closed, since the structure was relaxed without one, which can move the bonds that set it.", "The undoped values hang on the overlap, and the coefficient above all on the assumption that electrons and holes have the same relaxation time.", "The highest power factor is sought among the dopings of 10¹⁷ to 10²¹ per cm³ that give the coefficient the carriers' own sign, and leave the Fermi level within 0.5 eV of the overlap. At 300 and 600 K it is still rising at one of those limits. At 300, 600 and 900 K its coefficient is under 100 μV/K in size, so the carriers' own conduction of heat would leave a poor thermoelectric."]}, "run_times": {"this_property": ["r²SCAN single point, 2 runs (8 atoms): 5 s (4×4×4 k-mesh) and 19 s (432 k-points) on 4 vCPUs (AMD EPYC).", "r²SCAN single point with band energies (8 atoms, 200 k-points, bands at 162 k-points): 16 s on 16 vCPUs (AMD EPYC).", "r²SCAN single point with band energies, 2 runs (8 atoms, 200 k-points): 12 s (bands at 3 k-points) and 38 s (bands at 22 k-points) on 4 vCPUs (AMD EPYC).", "r²SCAN+SOC single point with band energies, 4 runs (8 atoms, 245 k-points): from 52 s (bands at 34 k-points) to 2.6 min (bands at 150 k-points) on 16 vCPUs (AMD EPYC), summing to 6.6 min.", "BoltzTraP2, band interpolation and Boltzmann transport (8 atoms, 10 bands, 319 irreducible k-points): 13 s on 4 vCPUs (AMD EPYC).", "BoltzTraP2, band interpolation and search for valleys (8 atoms, 10 bands, 319 irreducible k-points): 12 s on 4 vCPUs (AMD EPYC).", "Together these used 1.9 vCPU-hours."]}}